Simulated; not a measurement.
{"material": "AlN with Ga on 4.17% of the cation sites and Lu on 4.17% of the cation sites, stress-free", "series": ["AlN with 2 X on cation sites and 2 Lu on cation sites, in a cell of 48 formula units, stress-free: the element X changes", "AlN with 2 Ga on cation sites and 2 X on cation sites, in a cell of 48 formula units, stress-free: the element X changes", "AlN with n Ga on cation sites and n Lu on cation sites, in a cell of 48 formula units, stress-free: the number n changes"], "method": "Plane-wave PAW DFT in our DFT code, with static nuclei, in a neutral periodic cell of 48 formula units, Al44Ga2Lu2N48. Structures were searched with the learned potential PET-MAD, which also proposed the steps, and relaxed on r²SCAN+rVV10's forces at the k-point (¼, ¼, ¼). Values in r²SCAN, PBEsol and LDA are each relaxed again in that functional, on its own lattice, and HSE06's are single points on the r²SCAN+rVV10 structures. Energies, gaps and charges are taken on four k-points that include Γ, after a search for lower electronic states, which also tries spin in the main method, and in the others if the gap is narrow. A gap is between the last filled and the first empty level there, a defect's included. The smooth cutoff is centred at 570 eV, or 510 eV in HSE06. The cell's size and c/a are free, and it keeps its hexagonal or cubic shape. The cations are in one fixed quasi-random arrangement. Coordinations are Hoppe's effective ones, with their weighted bond lengths. The layered structure is the wurtzite's own cell, relaxed with each column's mean buckling held at zero, so it needn't be a minimum. Rock salt and zinc blende have a quasi-random arrangement of their own. Two cells' levels are lined up by the mean electrostatic potential at their N atoms. There is no vibrational, surface or interface energy.", "known_errors": ["The checks against measurements give mean differences, for r²SCAN+rVV10 unless another method is named. Our marks were set beforehand. A value's is in brackets, and changes between compositions or stresses have to be within 50% of their size, with 80% going the right way.", "The lattice constant a, against AlScN and GaScN films: 0.8% off on 13 values (mark 1%); the changes are 31% off; 9 of 9 go the right way. This met our marks.", "The ratio c/a, against AlScN, AlBN, GaScN and ZnMgO films: 0.9% off on 20 values (mark 1.5%); the changes are 33% off; 12 of 12 go the right way. This met our marks.", "The HSE06 gap, against AlScN, AlBN, AlYN and ZnMgO films: 12% off on 13 values (mark 10%); the changes are 39% off; 7 of 8 go the right way. This missed our marks.", "The dopant's share past which rock salt is lower than wurtzite, against where it first appears in films: 33% off on 4 values (mark 25%). This missed our marks. It's 49% against 35 to 40% in AlScN, 37% against 58% in ZnMgO, and 19% against 30% in AlCrN.", "Other dopants weren't checked, nor the effects of vacancies or strain.", "VASP's r²SCAN+rVV10 differs by 1% on 7 energies (of 339 meV per formula unit on average).", "In undoped crystals, on 33 energies (of 350 meV per formula unit on average), the differences from the RPA are 3% for r²SCAN+rVV10, 5% for r²SCAN, 9% for PBEsol, 6% for LDA and 4% for HSE06.", "A doped cell's stress-free phases are searched twice, the second time harder. So a lower form may remain.", "Another quasi-random arrangement of the dopants changed 36 energies between phases by 5% on average, and 27 meV per formula unit at most."], "energy_over_the_wurtzite_phase_meV_per_formula_unit": {"layered hexagonal (held flat)": {"r²SCAN+rVV10": 227.0, "r²SCAN": 237.2, "PBEsol": 191.8, "LDA": 189.4, "HSE06": 226.2, "methods_agree_on_the_sign": "yes"}, "rock salt": {"r²SCAN+rVV10": 338.9, "r²SCAN": 381.8, "PBEsol": 246.9, "LDA": 235.0, "HSE06": 335.2, "methods_agree_on_the_sign": "yes"}, "zinc blende": {"r²SCAN+rVV10": 50.6, "r²SCAN": 50.9, "PBEsol": 46.8, "LDA": 47.2, "HSE06": 55.4, "methods_agree_on_the_sign": "yes"}}, "lowest_of_these": {"r²SCAN+rVV10": "wurtzite", "r²SCAN": "wurtzite", "PBEsol": "wurtzite", "LDA": "wurtzite", "HSE06": "wurtzite"}, "changes": {"from": "AlN, stress-free", "the layered hexagonal (held flat) phase's energy over the wurtzite phase's, in meV per formula unit": {"r²SCAN+rVV10": 9.6, "r²SCAN": 9.8, "PBEsol": 7.1, "LDA": 8.2, "HSE06": 10.3, "methods_agree_on_the_sign": "yes"}, "the rock salt phase's energy over the wurtzite phase's, in meV per formula unit": {"r²SCAN+rVV10": 38.0, "r²SCAN": 39.6, "PBEsol": 38.2, "LDA": 41.0, "HSE06": 44.8, "methods_agree_on_the_sign": "yes"}, "the zinc blende phase's energy over the wurtzite phase's, in meV per formula unit": {"r²SCAN+rVV10": 2.7, "r²SCAN": 2.6, "PBEsol": 2.3, "LDA": 2.1, "HSE06": 3.1, "methods_agree_on_the_sign": "yes"}, "the wurtzite phase's gap, in eV": {"r²SCAN+rVV10": -0.32, "r²SCAN": -0.33, "PBEsol": -0.27, "LDA": -0.29, "HSE06": -0.31, "methods_agree_on_the_sign": "yes"}, "the wurtzite phase's last filled and first empty levels, in eV": {"HSE06": [0.04, -0.27]}}, "phases": {"wurtzite": {"search": "PET-MAD relaxed 51 starts, of which 51 kept this phase, and r²SCAN+rVV10 refined 2.", "r²SCAN+rVV10": {"a_A": 3.132, "c_A": 5.005, "c_over_a": 1.598, "mean_u": 0.3823, "least_and_most_buckling_of_a_column_A": [0.45, 0.62], "volume_per_cation_site_A3": 21.26, "by_element": {"Al": {"coordination": 4.0, "bond_A": 1.893, "bader_charge_e": 2.5}, "Ga": {"coordination": 4.0, "bond_A": 1.949, "bader_charge_e": 1.65}, "Lu": {"coordination": 4.0, "bond_A": 2.126, "bader_charge_e": 1.93}, "N": {"coordination": 3.9, "bond_A": 1.899, "bader_charge_e": -2.44}}}, "r²SCAN": {"a_A": 3.136, "c_A": 5.012}, "PBEsol": {"a_A": 3.141, "c_A": 5.014}, "LDA": {"a_A": 3.116, "c_A": 4.975}, "gap_eV": {"r²SCAN+rVV10": 4.57, "r²SCAN": 4.57, "PBEsol": 3.84, "LDA": 4.13, "HSE06": 5.32}}, "layered hexagonal (held flat)": {"r²SCAN+rVV10": {"a_A": 3.317, "c_A": 4.191, "c_over_a": 1.263, "mean_u": 0.5, "least_and_most_buckling_of_a_column_A": [0.0, 0.0], "volume_per_cation_site_A3": 19.97, "by_element": {"Al": {"coordination": 4.6, "bond_A": 1.95, "bader_charge_e": 2.52}, "Ga": {"coordination": 4.7, "bond_A": 2.004, "bader_charge_e": 1.72}, "Lu": {"coordination": 4.9, "bond_A": 2.147, "bader_charge_e": 1.92}, "N": {"coordination": 4.6, "bond_A": 1.957, "bader_charge_e": -2.47}}}, "r²SCAN": {"a_A": 3.321, "c_A": 4.198}, "PBEsol": {"a_A": 3.329, "c_A": 4.196}, "LDA": {"a_A": 3.303, "c_A": 4.156}, "gap_eV": {"r²SCAN+rVV10": 3.58, "r²SCAN": 3.6, "PBEsol": 2.95, "LDA": 3.21, "HSE06": 4.34}, "last_filled_and_first_empty_levels'_shifts_from_the_wurtzite_phase_eV": {"HSE06": [1.21, 0.23]}}, "rock salt": {"search": "PET-MAD relaxed 51 starts, of which 51 kept this phase, and r²SCAN+rVV10 refined 2.", "r²SCAN+rVV10": {"a_A": 4.083, "volume_per_cation_site_A3": 17.01, "by_element": {"Al": {"coordination": 5.9, "bond_A": 2.03, "bader_charge_e": 2.54}, "Lu": {"coordination": 6.0, "bond_A": 2.18, "bader_charge_e": 1.94}, "Ga": {"coordination": 6.0, "bond_A": 2.077, "bader_charge_e": 1.78}, "N": {"coordination": 5.9, "bond_A": 2.036, "bader_charge_e": -2.48}}}, "r²SCAN": {"a_A": 4.087}, "PBEsol": {"a_A": 4.092}, "LDA": {"a_A": 4.058}, "gap_eV": {"r²SCAN+rVV10": 4.48, "r²SCAN": 4.51, "PBEsol": 3.72, "LDA": 3.78, "HSE06": 5.24}, "last_filled_and_first_empty_levels'_shifts_from_the_wurtzite_phase_eV": {"HSE06": [0.91, 0.83]}}, "zinc blende": {"search": "PET-MAD relaxed 51 starts, of which 51 kept this phase, and r²SCAN+rVV10 refined 2.", "r²SCAN+rVV10": {"a_A": 4.401, "volume_per_cation_site_A3": 21.31, "by_element": {"Al": {"coordination": 4.0, "bond_A": 1.895, "bader_charge_e": 2.49}, "Lu": {"coordination": 4.0, "bond_A": 2.126, "bader_charge_e": 1.91}, "Ga": {"coordination": 4.0, "bond_A": 1.95, "bader_charge_e": 1.62}, "N": {"coordination": 3.9, "bond_A": 1.901, "bader_charge_e": -2.43}}}, "r²SCAN": {"a_A": 4.407}, "PBEsol": {"a_A": 4.411}, "LDA": {"a_A": 4.376}, "gap_eV": {"r²SCAN+rVV10": 3.78, "r²SCAN": 3.82, "PBEsol": 3.13, "LDA": 3.17, "HSE06": 4.46}, "last_filled_and_first_empty_levels'_shifts_from_the_wurtzite_phase_eV": {"HSE06": [-0.11, -0.97]}}}, "r²SCAN+rVV10_structure_of_the_wurtzite_phase": {"cell_A": [[9.396, 0.0, 0.0], [0.0, 10.85, 0.0], [0.0, 0.0, 10.01]], "fractional_positions": {"Al": "0.0000 0.0010 0.9999; 0.1661 0.2491 0.9998; 0.0016 0.1662 0.2505; 0.1614 0.4148 0.2462; 0.9976 0.0000 0.5006; 0.1618 0.2473 0.5001; 0.9998 0.1664 0.7498; 0.1642 0.4161 0.7554; 0.9986 0.5005 0.0000; 0.1650 0.7509 0.0005; 0.0034 0.6680 0.2499; 0.1653 0.9179 0.2485; 0.9960 0.4987 0.4998; 0.1645 0.7555 0.4999; 0.0013 0.6661 0.7498; 0.1655 0.9171 0.7513; 0.3324 0.0009 0.0001; 0.4997 0.2469 0.0010; 0.3310 0.1671 0.2495; 0.5044 0.4077 0.2460; 0.5052 0.2451 0.4984; 0.3323 0.1667 0.7504; 0.3325 0.5006 0.0031; 0.4964 0.7539 0.9960; 0.3294 0.6745 0.2467; 0.4969 0.9218 0.2487; 0.5004 0.7563 0.5060; 0.3311 0.6690 0.7553; 0.5003 0.9190 0.7514; 0.6674 0.0004 0.9998; 0.8343 0.2490 0.0001; 0.6682 0.1645 0.2496; 0.8355 0.4110 0.2501; 0.6699 0.9994 0.5000; 0.8336 0.2490 0.4993; 0.6679 0.1655 0.7501; 0.8355 0.4148 0.7504; 0.6685 0.4951 0.9967; 0.8380 0.7526 0.9961; 0.8377 0.9201 0.2492; 0.6716 0.4967 0.5050; 0.8348 0.7501 0.5058; 0.6669 0.6673 0.7513; 0.8339 0.9178 0.7505", "Ga": "0.3324 0.0010 0.5000; 0.4995 0.4142 0.7550", "Lu": "0.3342 0.5004 0.4916; 0.6661 0.6662 0.2451", "N": "0.0017 0.0030 0.1895; 0.1661 0.2496 0.1889; 0.9978 0.1639 0.4410; 0.1468 0.4068 0.4329; 0.0000 0.0003 0.6909; 0.1662 0.2506 0.6914; 0.0002 0.1666 0.9396; 0.1655 0.4163 0.9457; 0.9973 0.5015 0.1896; 0.1643 0.7519 0.1892; 0.0001 0.6662 0.4420; 0.1603 0.9187 0.4385; 0.0003 0.4996 0.6908; 0.1663 0.7513 0.6907; 0.0014 0.6658 0.9387; 0.1660 0.9170 0.9413; 0.3302 0.0028 0.1909; 0.4991 0.2430 0.1898; 0.3325 0.1720 0.4396; 0.5215 0.4054 0.4339; 0.3322 0.0000 0.6955; 0.5003 0.2447 0.6889; 0.3325 0.1669 0.9402; 0.4983 0.4144 0.9490; 0.3344 0.5008 0.1995; 0.4828 0.7625 0.1814; 0.3339 0.6891 0.4345; 0.5057 0.9187 0.4394; 0.3284 0.5024 0.7060; 0.4983 0.7515 0.6967; 0.3312 0.6672 0.9439; 0.5000 0.9201 0.9399; 0.6679 0.9989 0.1901; 0.8358 0.2462 0.1907; 0.6703 0.1629 0.4398; 0.8336 0.4156 0.4409; 0.6675 0.9995 0.6905; 0.8334 0.2492 0.6900; 0.6674 0.1668 0.9405; 0.8357 0.4146 0.9389; 0.6695 0.4798 0.1820; 0.8520 0.7601 0.1834; 0.6657 0.6661 0.4608; 0.8339 0.9144 0.4409; 0.6704 0.5000 0.6949; 0.8349 0.7509 0.6955; 0.6667 0.6665 0.9464; 0.8337 0.9188 0.9394"}}, "run_times": ["one phase's search with PET-MAD, and its r²SCAN+rVV10 relaxations in our DFT code, 6 runs (96 atoms): 103 to 298 s each on 8 vCPUs (AMD EPYC, AMD EPYC 9755, Intel Xeon).", "one route's r²SCAN+rVV10 relaxations and elastic bands in our DFT code, with starts and steps from PET-MAD (96 atoms): 567 s on 8 vCPUs (AMD EPYC 9755).", "r²SCAN+rVV10 single points in our DFT code, with a search for lower electronic states and Bader charges (96 atoms): 517 s on 8 vCPUs (AMD EPYC 9755).", "the phases, bands and saddle relaxed again in r²SCAN, in our DFT code, with steps from PET-MAD (96 atoms): 471 s on 8 vCPUs (AMD EPYC 9755).", "r²SCAN single points in our DFT code, with a search for lower electronic states (96 atoms): 122 s on 8 vCPUs (AMD EPYC 9755).", "the phases, bands and saddle relaxed again in PBEsol, in our DFT code, with steps from PET-MAD (96 atoms): 284 s on 8 vCPUs (AMD EPYC 9755).", "PBEsol single points in our DFT code, with a search for lower electronic states (96 atoms): 76 s on 8 vCPUs (AMD EPYC 9755).", "the phases, bands and saddle relaxed again in LDA, in our DFT code, with steps from PET-MAD (96 atoms): 269 s on 8 vCPUs (AMD EPYC 9755).", "LDA single points in our DFT code, with a search for lower electronic states (96 atoms): 62 s on 8 vCPUs (AMD EPYC 9755).", "HSE06 single points in our DFT code, with a search for lower electronic states (96 atoms): 33 s on one H100."]}